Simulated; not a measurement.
{"material": "amorphous SiO₂/largely crystalline HfO₂ with an oxide layer of 75% Mg and 25% Ca", "family": "dipole layers between amorphous silica and largely crystalline hafnia", "design": {"dopant": "Mg", "codopant": "Ca", "share": 25}, "added_cations_1e14_per_cm2": {"Ca": 1.81, "Mg": 5.44}, "method": "Learned potentials made this structure. NEP89 quenched the two films, and PET-MAD relaxed them, and then, with every mass set to 25 u, melted the middle of the stack at 5000 K, held it at 3200 K for 4.5 ps, cooled it to 1400 K in 9 ps and then to 100 K, and relaxed it. r²SCAN at 500 eV (PAW, Γ point, dipole correction) then relaxed it for up to 12 steps, towards 0.12 eV/Å. Atoms tagged 0 stayed where the potentials put them, and those tagged 2 moved as one body. The undoped stacks' and crystalline oxides' values were calculated beforehand in the DFT code, with the same PAW files. A threshold shift is the vacuum step of a blank, which is the same stack with a layer of HfO₂, less this stack's.", "check_against_measurements": "This method missed its check: for six elements, differences between mean shifts were 0.32 V off, where 0.25 was allowed and predicting no change gives 0.44. That supports a large change's direction, and not its size. The other quantities are unchecked. No measured shift was compared for Ca.", "limits": "There is no silicon channel, gate metal or fixed charge, and the layer was put at the interface by hand. The potentials have no explicit long-range electrostatics. PET-MAD's energies favour large dipoles more than r²SCAN's do, so it probably exaggerates differences between layers. The slab's free faces can set its gap. The melt's height is fixed by an assumed volume for each oxide, which the added thickness mostly repeats.", "note": "This is one small glass. Its step scatters from glass to glass by 0.6 to 1.2 V, depending on the layer, so only the mean of many is a prediction. A state's shares are as the DFT code divides it among the atoms, and another division would give other shares.", "zero_of_the_shifts": "The blank only adds HfO₂ to HfO₂, which should shift nothing, yet its vacuum step lies 0.26 ± 0.05 V from that of the stack with no layer, for an unknown cause. So the zero of these shifts is unsure by about that much, and those from the blank were mostly more negative than the measured ones.", "threshold_shift_of_all_cells_V": {"mean": -0.391, "standard_error": 0.074, "cells": 128, "mean_from_the_stack_with_no_layer": -0.126}, "r2SCAN": {"vacuum_step_hafnia_less_silica_eV": -1.468, "slab_gap_eV": 3.292, "highest_filled_state_shares": {"O": 0.93, "Si": 0.0, "Hf": 0.01, "Mg": 0.02, "Ca": 0.04}, "lowest_empty_state_shares": {"O": 0.39, "Si": 0.0, "Hf": 0.6, "Mg": 0.0, "Ca": 0.0}, "threshold_shift_V": -0.051, "largest_force_left_eV_per_angstrom": 0.054, "dopants": {"Ca": {"effective_coordination_number": 3.92, "oxygen_bond_angstrom": 2.299, "share_of_its_oxygens_on_Si": 0.38, "share_of_its_oxygens_on_Hf": 0.5}, "Mg": {"effective_coordination_number": 4.15, "oxygen_bond_angstrom": 2.004, "share_of_its_oxygens_on_Si": 0.33, "share_of_its_oxygens_on_Hf": 0.71}}, "Si_O_Si_bridges": 43, "oxygens_on_one_Si": 10, "O_O_bonds": 0}, "structure_from_the_learned_potentials": {"cell_angstrom": [10.5, 10.5, 28.0], "elements": "O Si O Si O O O Si O O Si Si O O Si Si O Si O Si O O O O O O Si O O Si Si O Si O O O O O O O O O Si O Si Si Si Si O O O O O O O O Si Si O O O O Si Si O O Si O O O O Si O O Hf O Hf O O O O O O O Hf Hf O Hf O O O O O O O O O O O Hf O Hf O O O Hf Hf O Hf O Hf O O O O Hf O O O O O Hf Hf Hf O Hf O Hf O O O O O Hf Hf O Hf Hf Hf O Hf O Hf O Mg O Mg O Ca O Mg O O Ca Mg O Mg O Mg O", "tags": "1001101011100111000101100011100111001000000110010111100010001011001111101211211111111112221221112222222121112221222121212221111122212112222111221111111111111111", "positions_angstrom": [[5.983, 1.621, 12.153], [8.084, 5.656, 6.567], [2.458, 1.23, 7.763], [3.677, 3.808, 12.584], [4.034, 6.098, 9.886], [4.621, 7.228, 5.472], [2.379, 3.078, 9.829], [8.967, 0.831, 7.151], [3.578, 9.713, 11.822], [5.648, 8.307, 10.473], [1.775, 2.223, 11.062], [7.81, 8.662, 6.769], [7.625, 8.585, 8.402], [8.334, 6.224, 10.787], [3.14, 6.307, 11.216], [6.604, 9.218, 9.536], [8.011, 5.58, 8.196], [2.859, 3.557, 5.734], [8.404, 7.239, 6.24], [7.849, 5.27, 12.067], [5.014, 1.647, 7.21], [1.625, 1.518, 15.657], [0.499, 2.951, 11.746], [6.356, 9.006, 6.137], [0.539, 3.223, 7.932], [4.599, 8.04, 7.936], [6.043, 2.821, 11.137], [9.534, 4.127, 9.886], [7.095, 5.908, 13.28], [5.016, 5.669, 5.886], [3.93, 6.607, 8.362], [7.485, 10.149, 10.497], [1.236, 7.383, 9.181], [2.644, 4.982, 11.997], [9.648, 1.973, 6.203], [4.716, 5.544, 7.464], [1.361, 0.824, 10.342], [10.43, 6.488, 8.92], [6.643, 5.344, 5.802], [5.637, 10.237, 8.725], [2.336, 6.854, 8.12], [2.965, 3.714, 7.346], [6.07, 1.26, 8.357], [8.836, 1.764, 11.192], [4.787, 8.636, 11.846], [10.417, 3.417, 6.413], [4.815, 8.59, 6.406], [3.153, 1.008, 15.839], [9.85, 0.458, 8.446], [9.962, 9.869, 10.968], [4.128, 0.745, 14.66], [6.052, 5.509, 16.737], [1.809, 7.168, 10.721], [3.967, 4.629, 5.139], [7.546, 1.38, 7.71], [0.984, 8.976, 9.011], [8.605, 0.174, 11.514], [3.644, 0.997, 6.621], [3.87, 9.921, 6.191], [9.304, 4.615, 6.182], [4.844, 3.87, 11.471], [1.226, 3.705, 5.431], [9.084, 5.638, 9.435], [9.405, 3.278, 11.273], [8.76, 9.914, 6.364], [3.258, 1.998, 5.374], [0.278, 10.31, 9.615], [8.368, 10.255, 13.027], [5.981, 2.314, 9.582], [7.327, 3.875, 11.282], [2.922, 2.28, 12.244], [2.073, 2.758, 8.298], [9.698, 2.19, 14.211], [3.29, 9.038, 21.039], [10.104, 0.763, 15.357], [3.118, 4.758, 17.401], [1.538, 7.924, 21.324], [4.873, 7.702, 19.093], [1.53, 7.327, 19.151], [1.656, 2.351, 19.022], [3.588, 2.221, 16.969], [0.345, 4.646, 18.028], [4.973, 2.435, 19.206], [3.204, 7.582, 17.098], [3.28, 0.989, 18.767], [3.337, 6.344, 18.71], [8.346, 5.306, 18.401], [10.289, 0.011, 22.427], [8.537, 4.108, 22.853], [5.036, 4.108, 22.861], [6.82, 2.757, 17.353], [8.54, 1.302, 22.802], [1.541, 9.362, 22.851], [5.579, 8.397, 15.372], [5.107, 5.135, 19.058], [1.15, 4.329, 15.294], [10.288, 9.038, 21.038], [8.537, 9.36, 22.853], [5.038, 6.551, 22.804], [3.29, 5.258, 22.429], [10.285, 1.261, 20.843], [3.29, 0.007, 22.43], [1.535, 6.552, 22.796], [8.609, 2.387, 19.29], [1.534, 1.304, 22.8], [10.362, 0.958, 18.744], [10.153, 6.345, 18.693], [3.142, 10.214, 16.901], [6.789, 0.009, 22.43], [3.291, 3.788, 21.038], [8.537, 2.673, 21.327], [8.395, 10.45, 18.687], [6.784, 3.789, 21.04], [3.29, 1.261, 20.847], [5.039, 9.359, 22.857], [1.491, 3.397, 16.945], [6.783, 6.512, 20.848], [1.668, 10.318, 19.079], [6.786, 9.04, 21.037], [10.15, 2.211, 17.13], [10.288, 6.51, 20.843], [8.537, 7.924, 21.327], [6.787, 5.257, 22.431], [4.854, 8.8, 17.171], [5.245, 10.495, 18.329], [8.667, 8.933, 17.338], [0.287, 9.672, 14.441], [7.192, 9.388, 14.4], [1.541, 4.11, 22.853], [3.29, 6.512, 20.846], [5.042, 1.302, 22.806], [8.279, 7.867, 15.122], [8.54, 6.549, 22.797], [5.079, 3.848, 17.52], [6.731, 6.426, 18.648], [10.289, 3.786, 21.038], [5.038, 7.921, 21.328], [1.54, 2.672, 21.326], [10.289, 5.258, 22.426], [10.453, 10.064, 17.238], [6.834, 1.29, 18.739], [6.8, 8.114, 17.525], [5.037, 2.671, 21.33], [6.787, 1.263, 20.846], [4.452, 0.698, 12.795], [4.015, 7.213, 12.246], [8.775, 3.546, 17.73], [3.937, 4.093, 14.103], [2.738, 5.905, 14.914], [9.253, 4.44, 12.497], [1.548, 8.868, 17.649], [8.607, 7.723, 19.198], [1.238, 7.106, 13.938], [1.478, 8.866, 12.667], [6.694, 6.525, 15.116], [8.103, 10.424, 15.911], [10.311, 7.808, 14.964], [10.247, 7.543, 17.044], [0.146, 3.747, 13.771], [5.825, 9.221, 12.915]]}, "structure_after_r2SCAN": {"cell_angstrom": [10.5, 10.5, 28.0], "elements": "O Si O Si O O O Si O O Si Si O O Si Si O Si O Si O O O O O O Si O O Si Si O Si O O O O O O O O O Si O Si Si Si Si O O O O O O O O Si Si O O O O Si Si O O Si O O O O Si O O Hf O Hf O O O O O O O Hf Hf O Hf O O O O O O O O O O O Hf O Hf O O O Hf Hf O Hf O Hf O O O O Hf O O O O O Hf Hf Hf O Hf O Hf O O O O O Hf Hf O Hf Hf Hf O Hf O Hf O Mg O Mg O Ca O Mg O O Ca Mg O Mg O Mg O", "tags": "1001101011100111000101100011100111001000000110010111100010001011001111101211211111111112221221112222222121112221222121212221111122212112222111221111111111111111", "positions_angstrom": [[6.045, 1.644, 12.122], [8.084, 5.656, 6.567], [2.458, 1.23, 7.763], [3.718, 3.74, 12.566], [4.018, 6.063, 9.877], [4.621, 7.228, 5.472], [2.397, 3.08, 9.821], [8.967, 0.831, 7.151], [3.607, 9.667, 11.582], [5.702, 8.213, 10.403], [1.789, 2.21, 11.036], [7.81, 8.662, 6.769], [7.625, 8.585, 8.402], [8.374, 6.242, 10.761], [3.134, 6.262, 11.214], [6.611, 9.21, 9.516], [8.011, 5.58, 8.196], [2.859, 3.557, 5.734], [8.404, 7.239, 6.24], [7.86, 5.261, 11.992], [5.014, 1.647, 7.21], [1.607, 1.264, 15.416], [0.503, 2.949, 11.681], [6.356, 9.006, 6.137], [0.539, 3.223, 7.932], [4.599, 8.04, 7.936], [6.066, 2.831, 11.098], [9.549, 4.127, 9.839], [7.052, 5.9, 13.16], [5.016, 5.669, 5.886], [3.93, 6.607, 8.362], [7.468, 10.148, 10.49], [1.237, 7.38, 9.176], [2.682, 4.941, 12.032], [9.648, 1.973, 6.203], [4.716, 5.544, 7.464], [1.365, 0.818, 10.317], [10.43, 6.488, 8.92], [6.643, 5.344, 5.802], [5.637, 10.237, 8.725], [2.336, 6.854, 8.12], [2.965, 3.714, 7.346], [6.07, 1.26, 8.357], [8.842, 1.758, 11.118], [4.795, 8.585, 11.722], [10.417, 3.417, 6.413], [4.815, 8.59, 6.406], [3.124, 0.73, 15.605], [9.85, 0.458, 8.446], [9.951, 9.863, 10.941], [4.112, 0.482, 14.438], [6.059, 5.246, 16.507], [1.8, 7.117, 10.712], [3.967, 4.629, 5.139], [7.546, 1.38, 7.71], [0.984, 8.976, 9.011], [8.606, 0.181, 11.48], [3.644, 0.997, 6.621], [3.87, 9.921, 6.191], [9.304, 4.615, 6.182], [4.857, 3.858, 11.434], [1.226, 3.705, 5.431], [9.097, 5.64, 9.412], [9.401, 3.27, 11.213], [8.76, 9.914, 6.364], [3.258, 1.998, 5.374], [0.276, 10.308, 9.604], [8.372, 10.266, 13.0], [5.973, 2.327, 9.556], [7.349, 3.878, 11.202], [2.932, 2.247, 12.211], [2.073, 2.758, 8.298], [9.689, 2.095, 14.053], [3.322, 8.711, 20.764], [10.018, 0.579, 15.109], [3.14, 4.454, 17.183], [1.57, 7.597, 21.049], [4.897, 7.398, 18.827], [1.569, 7.04, 18.887], [1.682, 2.051, 18.757], [3.592, 1.923, 16.723], [0.393, 4.355, 17.818], [5.003, 2.128, 18.932], [3.238, 7.266, 16.825], [3.286, 0.687, 18.511], [3.367, 6.039, 18.456], [8.386, 5.031, 18.095], [10.321, -0.316, 22.152], [8.569, 3.781, 22.578], [5.068, 3.781, 22.586], [6.838, 2.48, 17.088], [8.572, 0.975, 22.527], [1.572, 9.035, 22.576], [5.573, 8.18, 15.131], [5.142, 4.824, 18.804], [1.195, 4.166, 15.126], [10.32, 8.711, 20.763], [8.569, 9.033, 22.578], [5.07, 6.224, 22.528], [3.322, 4.931, 22.154], [10.317, 0.934, 20.567], [3.322, -0.32, 22.155], [1.567, 6.225, 22.521], [8.626, 2.092, 19.012], [1.566, 0.977, 22.524], [10.368, 0.664, 18.477], [10.194, 6.056, 18.424], [3.127, 9.919, 16.643], [6.82, -0.318, 22.154], [3.323, 3.461, 20.763], [8.568, 2.346, 21.052], [8.423, 10.146, 18.469], [6.816, 3.462, 20.765], [3.322, 0.934, 20.572], [5.071, 9.032, 22.581], [1.521, 3.121, 16.71], [6.815, 6.185, 20.572], [1.673, 10.018, 18.81], [6.818, 8.713, 20.762], [10.159, 1.943, 16.884], [10.32, 6.183, 20.568], [8.569, 7.596, 21.052], [6.819, 4.93, 22.156], [4.862, 8.516, 16.941], [5.262, 10.2, 18.06], [8.682, 8.639, 17.107], [0.259, 9.518, 14.194], [7.184, 9.242, 14.253], [1.573, 3.783, 22.578], [3.321, 6.184, 20.57], [5.074, 0.975, 22.53], [8.32, 7.743, 14.957], [8.572, 6.222, 22.522], [5.095, 3.553, 17.25], [6.754, 6.111, 18.379], [10.321, 3.459, 20.763], [5.07, 7.594, 21.053], [1.572, 2.345, 21.051], [10.321, 4.931, 22.151], [10.44, 9.795, 16.954], [6.862, 0.99, 18.452], [6.81, 7.797, 17.249], [5.069, 2.344, 21.055], [6.819, 0.936, 20.57], [4.561, 0.581, 12.616], [4.022, 7.197, 12.21], [8.774, 3.258, 17.458], [4.036, 3.97, 14.084], [2.771, 5.777, 14.825], [9.25, 4.424, 12.452], [1.546, 8.582, 17.375], [8.637, 7.428, 18.919], [1.334, 6.992, 13.786], [1.598, 8.79, 12.572], [6.686, 6.392, 14.998], [8.008, 10.257, 15.789], [10.345, 7.645, 14.728], [10.297, 7.269, 16.789], [0.161, 3.642, 13.64], [5.805, 9.265, 12.765]]}, "run_times": ["melt and quench of 2 cells with the learned potential PET-MAD, 64 runs (160 atoms): 2,763 to 6,867 s each on 4 vCPUs (AMD EPYC).", "r²SCAN relaxation, 128 runs (160 atoms): 96 to 1,149 s each on 16 vCPUs (AMD EPYC, Intel Xeon).", "HSE06 single point, 4 runs (160 atoms): 396 to 776 s each on 16 vCPUs (AMD EPYC, Intel Xeon)."]}